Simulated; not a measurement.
{"property": "binding energies and charge levels of a defect pair", "host": "litharge-type SnO", "formula": "SnO", "space_group": "P4/nmm", "defect": "K on a site of Sn next to Y on a site of Sn", "symbol": "K_Sn–Y_Sn", "method": "The defects' values and the gaps are calculated by DFT, and not measured. The main ones are the hybrid HSE06's, with r²SCAN's beside them where those were obtained. The program is the DFT code, a plane-wave PAW code, at 420 eV, with one mean-value k-point in each supercell. In every functional the cell is held at r²SCAN's lattice, and the host's sites and the distances between them are r²SCAN's. At each charge r²SCAN relaxed many starts in the small cell (sites, bonds made or broken, spins and random moves), and the best of those in the main cell. HSE06 then relaxed the best few at the charges that might be stable, with further starts where a carrier might settle on one atom. Charged cells have Kumagai and Oba's correction (Phys. Rev. B 89, 195205), by our own code, with the static permittivity. Band edges are the perfect crystal's in the same functional, a hybrid's from a coarse mesh plus r²SCAN's change to a fine one, and they aren't shifted to the measured gap. As a check of the size, r²SCAN's lowest structures were relaxed again in the large cell. There is no spin–orbit coupling, dispersion term or vibrational energy. Each run's spin is collinear and fixed. Open shells with no net spin were tried only on dangling bonds in a covalent crystal, or where some moments had turned over by themselves. Holes on separate anions were mostly tried only with parallel spins, so their net spin is undecided.", "known_error": "Against 60 measured levels of pairs, most of them in Si and none a deep one in an oxide, this method's HSE06 missed by 0.09 eV on average and by at most 0.42, so close levels or spins may be in the wrong order, and 14 of the 60 came out metastable or at or beyond a band's edge. Against 18 measured binding energies HSE06 missed by 0.21 eV on average and by at most 0.74, nearly always binding too strongly. Other functionals' values weren't checked against measurements. Levels in wide-gap oxides and nitrides are probably less sure, since they move with the share of exact exchange. The large cell moved about 95% of r²SCAN's levels and bindings by 0.09 eV or less, though it tends to move a layered host's further. Searching 61 defects again, with three times the random moves, found a lower state in HSE06 for 5 of them, by 0.2 to 0.5 eV, and at 7 of 183 stable charges.", "definitions": "The two parts are nearest neighbours of their kinds of site, and an interstitial lies beside its partner or on an atom beside it. A binding energy is the separate parts' energy less the pair's, so it's positive where they attract. At a fixed charge the parts share it in the cheapest way that their counted states allow, which may leave a hole (h⁺) or an electron (e⁻) to the crystal. At a given Fermi level each has its own stable charge, and electrons come and go at that level. A neutral defect is the lowest of its neutral state and its charged ones with their carriers given to the crystal, at the band's edge or self-trapped. Each charge has the lowest sites, shape and spin that were found for it, so a level may join states on unlike sites. Levels are thermodynamic. Stable charges, structures and unlabelled values are HSE06's. A level at or just beyond an edge is of a localised state, and may lie inside the real gap, above all where HSE06's is too narrow. Another functional's values are for the same charges, from its own valence band, and may lie outside its own gap. They're left out where no such state was obtained in it, or its lowest isn't counted. A state isn't counted if a carrier has over 30% of its weight spread on the far half of the atoms, so shallow, hydrogen-like levels are missing, and such a donor or acceptor shows as charged across the gap. Nor is one in which the host breaks down at an extreme charge, by joining its anions with more holes than the parts bring or by further atoms leaving their sites, though most that have a milder charge's shape do count, as do most pairs with v_O at +2. Such states weren't searched in full. A state's energy is its cell's less the perfect cell's, with its electrons exchanged at the valence band's top and no reservoir for its atoms. Its nearest atoms are in Å from its middle. An atom's moment is the spin in its share of the cell, which can be a neighbour's dangling bond's. A small v is a vacancy.", "notes_with_values_in_HSE06_unless_they_name_another_method": [], "band_gap_eV": {"HSE06": 0.61, "r2SCAN": 0.37}, "binding_energies": {"at_fixed_charge": [{"reaction": "K_Sn(-1) + Y_Sn(+1) → K_Sn–Y_Sn(0)", "binding_eV": {"HSE06": 0.26, "r2SCAN": 0.27, "r2SCAN_in_the_large_cell": 0.26}}], "by_fermi_level_in_HSE06": [{"fermi_level": "the valence band's top", "reaction": "K_Sn(-1) + Y_Sn(+1) → K_Sn–Y_Sn(0)", "binding_eV": {"HSE06": 0.26}}, {"fermi_level": "mid-gap", "reaction": "K_Sn(-1) + Y_Sn(+1) → K_Sn–Y_Sn(0)", "binding_eV": {"HSE06": 0.26}}, {"fermi_level": "the conduction band's bottom", "reaction": "K_Sn(-1) + Y_Sn(+1) → K_Sn–Y_Sn(0)", "binding_eV": {"HSE06": 0.26}}], "between_neutral_defects_in_HSE06": {"binding_eV": {"HSE06": 0.88}, "with_their_carriers_in_the_crystal": ["K_Sn(-1)", "Y_Sn(+1)"]}, "further_apart_in_r2SCAN": {"charge": 0, "about": "Some pairings beyond nearest neighbours, on the nearest pair's kinds of site, each relaxed once at its spin, with no search. A negative energy means that it's bound more strongly.", "pairings": [{"sites_apart_Å": 4.94, "energy_above_the_nearest_pair_eV": {"r2SCAN": 0.08}}, {"sites_apart_Å": 4.94, "energy_above_the_nearest_pair_eV": {"r2SCAN": 0.12}}]}}, "stable_charges_in_HSE06": [0], "charge_transition_levels": [], "parts_alone": {"K_Sn": {"stable_charges_in_HSE06": [-1], "charge_transition_levels": []}, "Y_Sn": {"stable_charges_in_HSE06": [1], "charge_transition_levels": []}}, "states": [{"method": "HSE06", "charge": 0, "stable_for_fermi_levels_eV": [0.0, 0.61], "net_spin_μB": 0, "structure": "One K lies on a 4-fold site of Sn, with 4 O at 2.61 to 2.66 Å. One Y lies on a 4-fold site of Sn, with 4 O at 2.14 to 2.24 Å. Those two atoms are 3.69 Å apart.", "energy_eV": {"HSE06": 6661.654}, "of_which_Kumagai_Oba_correction_eV": 0, "nearest_atoms": ["K -0.96 -0.94 -1.26", "Y 0.96 0.94 1.26", "O -0.99 1.13 0.39", "O 1.15 -1.01 0.36", "O 1.03 2.90 0.21", "O 2.92 1.00 0.19", "O -0.97 -3.01 0.32", "O -3.07 -0.91 0.29"], "next_state_found": {"method": "HSE06", "higher_by_eV": {"HSE06": 0.1}, "net_spin_μB": 0, "structure": "One O lies between the sites, with 3 Sn at 2.23 to 2.31 Å, 1 Y at 2.35 Å and 2 O at 2.63 to 2.64 Å. One Y lies on a 4-fold site of Sn, with 5 O at 2.22 to 2.35 Å. One K lies 0.31 Å from a 4-fold site of Sn, with 4 O at 2.58 to 2.74 Å. A 4-fold site of O is empty, 1.74 Å from the O, 4.06 Å from the Y and 4.40 Å from the K."}}, {"method": "HSE06", "charge": -1, "stable_for_fermi_levels_eV": null, "net_spin_μB": 1, "structure": "One K lies on a 4-fold site of Sn, with 4 O at 2.62 to 2.65 Å. One Y lies on a 4-fold site of Sn, with 4 O at 2.15 to 2.25 Å. Those two atoms are 3.66 Å apart. Its largest moments, in μB, are 0.25 on Y.", "energy_eV": {"HSE06": 6662.769}, "of_which_Kumagai_Oba_correction_eV": 0.13}], "search": {"charges_tried": [-2, -1, 0, 1], "r2SCAN_relaxations_in_the_small_cell": 237, "r2SCAN_relaxations_in_the_main_cell": 14, "HSE06_relaxations": 6}, "host_crystal": {"lattice": "relaxed in r²SCAN", "primitive_cell_Å": ["3.8076 0.0000 0.0000", "0.0000 3.8076 0.0000", "0.0000 0.0000 4.9395"], "atoms_Å": ["Sn 0.9519 0.9519 1.1471", "Sn 2.8557 2.8557 3.7924", "O 2.8557 0.9519 0.0000", "O 0.9519 2.8557 0.0000"], "static_permittivity_in_r2SCAN_xx_yy_zz": [20.8, 20.8, 11.6], "supercells": {"small": {"atoms": 72, "nearest_image_Å": 11.3}, "main": {"atoms": 120, "nearest_image_Å": 13, "matrix": [[-1, -2, 2], [2, 1, 2], [-2, 3, 0]], "k_point": [0.23, -0.23, -0.25]}, "large": {"atoms": 240, "nearest_image_Å": 17}}}, "run_times": ["search of many r²SCAN relaxations, four at a time, in the small cell, 7 runs (72 atoms): 1,070 to 1,780 s each on 16 vCPUs (AMD EPYC).", "r²SCAN relaxation, in the main cell, 17 runs: 53 to 142 s each on 8 vCPUs (AMD EPYC).", "HSE06 band edges, in the primitive cell (4 atoms): 7 s on 32 vCPUs (AMD EPYC).", "r²SCAN band edges, in the primitive cell, 2 runs (4 atoms): 6 to 8 s each on 32 vCPUs (AMD EPYC).", "HSE06 relaxation, in the main cell, 7 runs: 6 to 11 s each on one H100.", "r²SCAN relaxation, in the large cell, 2 runs: 5 to 7 s each on one H100."]}